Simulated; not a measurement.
{"formula": "RhPt6Cu5", "space_group": "Immm", "property": "plasma frequency and Fermi velocity", "method": {"name": "r²SCAN", "program": "The DFT code and BoltzTraP2 26.3.1", "known_error": "In our tests on 28 metals, its plasma frequencies missed the measured ones by 13% in the median and were mostly too high, most of all in the magnets Fe and FeSn, at 1.7 and 2.6 times the measured."}, "notes": ["BoltzTraP2 interpolated the bands from 4246 irreducible k-points. The sums over the Fermi surface are at 300 K, without spin–orbit coupling. The plasma frequency is Drude's, unscreened. All electrons are taken to have one mean free path λ, which isn't calculated. Correlations that make electrons heavier are left out."], "values": {"plasma_frequency_eV": 3.48, "rms_fermi_velocity_1e5_m_per_s": 2.6, "resistivity_times_mean_free_path_1e-16_ohm_m2": 12.7, "lowest_plasma_frequency_eV": 3.36, "highest_plasma_frequency_eV": 3.69, "resistivity_times_mean_free_path_along_best_axis_1e-16_ohm_m2": 11.4, "resistivity_times_mean_free_path_along_worst_axis_1e-16_ohm_m2": 15.1}, "structure": {"cell": {"a": 3.851, "b": 7.347, "c": 11.606}, "sites": [["Rh", "2a", 0, 0, 0], ["Pt", "4h", 0, 0.2451, 0.5], ["Pt", "8l", 0, 0.2527, 0.1676], ["Cu", "2d", 0.5, 0, 0.5], ["Cu", "4i", 0, 0, 0.3321], ["Cu", "4j", 0.5, 0, 0.1664]], "relaxed_in": "r²SCAN", "starting_structure": "a calculated one from the Alexandria database"}, "ground_state": {"method": "r²SCAN", "program": "dft", "energy_above_hull_meV_per_atom": 36, "magnetic_order": "none"}, "notes_on_the_results": {"notes": ["The plasma frequency is 3.69 eV along a, 3.39 along b and 3.36 along c, with a root mean square of 3.48. On their own k-mesh, these sums have 0.94 states per eV and atom at the Fermi level.", "The resistivity times λ is 11.4 × 10⁻¹⁶ Ω m² along a, 12.2 along b and 15.1 along c, with a harmonic mean of 12.7."]}, "run_times": {"this_property": ["r²SCAN single point with band energies, 15 runs (12 atoms, 300 k-points): from 20 s (bands at 78 k-points) to 63 s (bands at 320 k-points) on 16 vCPUs (Intel Xeon), summing to 10 min.", "BoltzTraP2, band interpolation and Boltzmann transport, 4 runs (12 atoms, 10 bands): from 5 s (78 irreducible k-points) to 18 s (1,513 irreducible k-points) on 4 vCPUs (AMD EPYC), summing to 35 s.", "BoltzTraP2, band interpolation and Boltzmann transport (12 atoms, 10 bands, 4,246 irreducible k-points): 64 s on 32 vCPUs (AMD EPYC).", "Together these used 3.3 vCPU-hours."]}}